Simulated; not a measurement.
{"reaction": "Sc(NMe2)3 → ScH(NMe2)2 + MeN=CH2", "what": "β-Hydride elimination from NMe2 in tris(dimethylamido)scandium, in the gas", "ligands": {"NMe2": "dimethylamido"}, "about": "Each species is calculated as one uncharged molecule in vacuum, in its lowest form found, whatever its form in a real solid, liquid or vapour. Molecules are chosen to fill series, and some have never been made.", "series": ["β-Hydride elimination from NMe2 in M(NMe2)3, in the gas", "β-Hydride elimination from X in ScX3, in the gas"], "method": {"program": "The DFT code, in Gaussian basis sets, with all electrons and scalar relativity (X2C).", "structures": "Shapes, conformers and spins were searched with the learned potential OrbMol-v2. The lowest few of each spin were then relaxed in PBE0-D3(BJ), which also gave the harmonic vibrations. That used x2c-TZVPPall on C and H, and the energies' basis on other atoms.", "energies": "Single points on those structures, each with a search for lower electronic states, in x2c-TZVPPall (quadruple zeta from K on) with added diffuse functions, and with no counterpoise correction. Open shells are unrestricted, and so is a singlet where that lowers it. Each species has the spin that is lowest in ωB97M-V, which is the main method. ωB97M(2) is a double hybrid.", "CCSD(T)": "On restricted Hartree–Fock orbitals, in x2c-TZVPPall, plus MP2's change on going to x2c-QZVPPall with added diffuse functions. Hf to Hg instead have cc-pwCVTZ-PP and cc-pwCVQZ-PP, with core potentials. The valence is correlated, with any shells just under it, and the rest is frozen. It isn't extrapolated to a complete basis.", "thermal_terms": "An ideal gas at 1 bar, of rigid rotors with PBE0-D3(BJ)'s unscaled harmonic vibrations. The entropy of modes under about 100 cm⁻¹ is damped by Grimme's formula. Only one conformer counts, so entropies and free energies of floppy molecules are rough. All the methods share these terms, and the spin–orbit shift.", "charges_and_bond_orders": "Intrinsic charges and spin populations come from the DFT code's own form of intrinsic atomic orbitals, and bond orders are Wiberg–Mayer indices in similar orbitals.", "spin_orbit_coupling": "Only degenerate radicals' first-order lowering is counted, from their PBE0 orbitals, or for a free atom from the DFT code's built-in PBE atom."}, "check_against_measurements": "This kind of step is unchecked, as the check had no such case. On 16 measured enthalpies of reductive elimination (of H2, CH4, SiH4 or a halogen, mostly from groups 13 and 14), ωB97M-V is off by a mean of 11 kJ/mol (3.7%), and passes the marks that were set beforehand.", "check_of_the_search": "Of 139 random reactions that were searched again, with 2.5 times the effort and other random starts, 0 of 263 species and 2 of 32 saddles came out over 4 kJ/mol lower. The largest fall in a barrier was 41 kJ/mol (13%). The reaction enthalpies moved by a mean of 0.1 kJ/mol (0.04%). That leaves out 1 whose repeat hadn't ended.", "products_less_reactants": {"enthalpy_at_298_K_kJ_per_mol": {"ωB97M-V": 188.7, "PBE0-D3(BJ)": 202.9, "r²SCAN-D4": 199.0, "ωB97M(2)": 194.3, "CCSD(T)": 197.2}, "agreement": "The 5 values agree on its sign. They span 14 kJ/mol, or 8% of ωB97M-V's.", "its_parts_kJ_per_mol": {"ωB97M-V electronic energy": 208.4, "spin–orbit shift": 0.0, "PBE0-D3(BJ) zero-point energy": -20.3, "heating to 298 K": 0.6}, "PBE0-D3(BJ)_entropy_at_298_K_J_per_mol_K": 174, "ωB97M-V_Gibbs_energy_at_1_bar_kJ_per_mol": {"298 K": 137, "500 K": 99, "700 K": 62}, "D3(BJ)_dispersion's_part_of_PBE0's_value_kJ_per_mol": 14.3}, "barrier": {"path": "One step, in the reactant's spin, in which a hydrogen moves from the ligand's β carbon to the centre, through a four-membered ring. No other mechanism was searched, and one may be faster.", "search": "It's the lowest found in 32 tries with the learned potential OrbMol-v2, refined in PBE0-D3(BJ). It was followed downhill to both sides in PBE0-D3(BJ) too.", "check_against_measurements": "This reaction counts as unchecked, as the check had too few cases like it. A check on 9 measured activation energies (of β-hydride elimination from alkyls of B, Al and Ga, and of the decay of SiH4, Si2H6 and GeH4) missed its marks, as only 5 gave a saddle in PBE0. With ωB97M-V added for such saddles, 9 of the same cases give one, and ωB97M-V is off by a mean of 10 kJ/mol (6.3%), and most on Si2H6, whose saddle lies under its products. Its changes between like molecules are 83% off, and too few are clear for a verdict.", "notes": ["In enthalpy the saddle lies below the separate products, so parting those takes more than this barrier."], "from_the_separate_reactants_to_the_saddle_without_tunnelling": {"enthalpy_at_298_K_kJ_per_mol": {"ωB97M-V": 110.6, "PBE0-D3(BJ)": 115.7, "r²SCAN-D4": 106.3, "ωB97M(2)": 112.2, "CCSD(T)": 109.5}, "agreement": "The 5 values agree on its sign. They span 9 kJ/mol, or 8% of ωB97M-V's.", "its_parts_kJ_per_mol": {"ωB97M-V electronic energy": 127.6, "spin–orbit shift": 0.0, "PBE0-D3(BJ) zero-point energy": -16.0, "heating to 298 K": -0.9}, "PBE0-D3(BJ)_entropy_at_298_K_J_per_mol_K": 7, "ωB97M-V_Gibbs_energy_at_1_bar_kJ_per_mol": {"298 K": 108, "500 K": 107, "700 K": 106}, "D3(BJ)_dispersion's_part_of_PBE0's_value_kJ_per_mol": -1.6}, "saddle_in_PBE0-D3(BJ)": {"imaginary_wavenumber_cm⁻¹": 234, "breaking": [{"bond": "C–H", "length_Å": 2.143, "order": 0.18}, {"bond": "Sc–N", "length_Å": 2.239, "order": 0.39}], "forming": [{"bond": "Sc–H", "length_Å": 1.931, "order": 0.57}], "moving_hydrogen's_intrinsic_charge_e": -0.4, "centre's_intrinsic_charge_e": 1.19, "atoms_Å": "Sc 0.000 0.000 0.000; C 2.352 -1.397 -1.466; N 1.695 -1.013 -0.249; C 2.405 -1.464 0.918; H 3.365 -0.972 -1.546; H 1.788 -1.056 -2.339; H 2.457 -2.490 -1.553; H 1.889 -1.150 1.835; H 2.500 -2.561 0.952; H 3.424 -1.051 0.975; C -1.471 2.327 -0.847; N -0.555 1.345 -1.360; C -0.232 1.566 -2.740; H -1.679 2.151 0.219; H -2.443 2.318 -1.371; H -1.078 3.353 -0.922; H 0.231 2.551 -2.907; H -1.122 1.520 -3.388; H 0.473 0.812 -3.099; C -1.527 -1.404 1.540; N -1.771 -1.341 0.281; C -3.088 -0.919 -0.144; H -2.283 -1.216 2.304; H -0.582 -1.818 1.880; H -0.405 0.396 1.846; H -3.018 -0.002 -0.732; H -3.509 -1.687 -0.796; H -3.767 -0.758 0.700"}}, "rates": {"method": "Transition-state theory for this one path, with no tunnelling or recrossing. It's capped where the step or its reverse would outrun the collisions of hard spheres 5 Å across. It's the forward rate alone, in the high-pressure limit, so a small molecule at a reactor's pressure can be far slower, and a surface far faster. The rates aren't checked against measurements, and an error of 10 kJ/mol changes one 8-fold at 300 °C. The methods share their entropies, whose error can be tenfold too, and isn't in the spread.", "200 °C": {"log10_of_the_rate_per_s": {"ωB97M-V": -1.7, "PBE0-D3(BJ)": -3.3, "r²SCAN-D4": -2.8, "ωB97M(2)": -2.3, "CCSD(T)": -2.6}, "spread_across_methods_in_powers_of_ten": 1.6, "in_ωB97M-V": {"set_by": "the products' parting", "ΔH_kJ_per_mol": 188, "log10_of_the_prefactor_of_exp(−ΔH/RT)_per_s": 19.0}}, "300 °C": {"log10_of_the_rate_per_s": {"ωB97M-V": 2.0, "PBE0-D3(BJ)": 0.7, "r²SCAN-D4": 1.0, "ωB97M(2)": 1.5, "CCSD(T)": 1.2}, "spread_across_methods_in_powers_of_ten": 1.3, "in_ωB97M-V": {"set_by": "the products' parting", "ΔH_kJ_per_mol": 187, "log10_of_the_prefactor_of_exp(−ΔH/RT)_per_s": 19.0}}, "400 °C": {"log10_of_the_rate_per_s": {"ωB97M-V": 4.5, "PBE0-D3(BJ)": 3.4, "r²SCAN-D4": 3.7, "ωB97M(2)": 4.1, "CCSD(T)": 3.9}, "spread_across_methods_in_powers_of_ten": 1.1, "in_ωB97M-V": {"set_by": "the products' parting", "ΔH_kJ_per_mol": 186, "log10_of_the_prefactor_of_exp(−ΔH/RT)_per_s": 19.0}}}, "species": [{"species": "Sc(NMe2)3", "name": "tris(dimethylamido)scandium", "formula": "C6H18N3Sc", "spin": "singlet", "starts_relaxed": {"by the learned potential": 32, "by DFT, until clearly higher": 1}, "in_PBE0-D3(BJ)": {"bonds_to_the_centre": [{"ligand": "NMe2", "count": 3, "distances_Å": {"Sc–N": 2.002}, "bond_order": 0.87, "relaxed_force_constant_N_per_m": 249, "ligand's_intrinsic_charge_e": -0.44}], "angles_degrees": {"N–Sc–N": [120]}, "centre's_charge_e": {"intrinsic": 1.33, "Bader": 1.96}, "dipole_moment_D": 0.0, "highest_filled_level_eV": -5.62, "orbital_gap_eV": 4.54, "zero_point_energy_kJ_per_mol": 638.2, "entropy_at_298_K_J_per_mol_K": 514, "strongest_harmonic_infrared_bands_[cm⁻¹,km/mol]": [[572, 254], [985, 449], [2952, 849], [2979, 336], [3073, 206]], "atoms_Å": "Sc 0.000 0.000 0.000; C 2.988 -0.201 -0.619; N 1.843 -0.782 0.034; C 2.196 -2.002 0.711; H 3.797 0.023 0.093; H 2.726 0.741 -1.112; H 3.414 -0.866 -1.386; H 1.322 -2.458 1.185; H 2.615 -2.750 0.020; H 2.950 -1.840 1.498; C -1.607 2.252 -1.295; N -0.480 1.360 -1.390; C 0.252 1.579 -2.611; H -2.148 2.105 -0.355; H -2.327 2.105 -2.116; H -1.299 3.308 -1.327; H 0.661 2.600 -2.676; H -0.379 1.433 -3.501; H 1.093 0.884 -2.698; C -1.049 -1.242 2.592; N -1.360 -0.580 1.352; C -2.781 -0.390 1.209; H -1.410 -0.674 3.464; H -1.502 -2.244 2.657; H 0.032 -1.364 2.716; H -3.023 0.088 0.255; H -3.328 -1.345 1.237; H -3.201 0.240 2.009"}}, {"species": "ScH(NMe2)2", "name": "bis(dimethylamido)hydridoscandium", "formula": "C4H13N2Sc", "spin": "singlet", "starts_relaxed": {"by the learned potential": 32, "by DFT, until clearly higher": 1}, "in_PBE0-D3(BJ)": {"bonds_to_the_centre": [{"ligand": "H", "count": 1, "distances_Å": {"Sc–H": 1.869}, "bond_order": 0.75, "relaxed_force_constant_N_per_m": 124, "ligand's_intrinsic_charge_e": -0.47}, {"ligand": "NMe2", "count": 2, "distances_Å": {"Sc–N": 1.973}, "bond_order": 0.94, "relaxed_force_constant_N_per_m": 275, "ligand's_intrinsic_charge_e": -0.39}], "angles_degrees": {"H–Sc–N": [119], "N–Sc–N": [122]}, "centre's_charge_e": {"intrinsic": 1.25, "Bader": 1.93}, "dipole_moment_D": 1.91, "highest_filled_level_eV": -6.05, "orbital_gap_eV": 4.81, "zero_point_energy_kJ_per_mol": 438.8, "entropy_at_298_K_J_per_mol_K": 428, "strongest_harmonic_infrared_bands_[cm⁻¹,km/mol]": [[615, 315], [977, 306], [1456, 276], [1482, 306], [2961, 358]], "atoms_Å": "Sc 0.000 0.000 0.000; H -1.745 -0.401 0.536; C 2.222 2.138 0.632; N 0.931 1.536 0.817; C 0.143 2.214 1.819; H 2.144 3.189 0.318; H 2.819 2.124 1.556; H 2.792 1.609 -0.136; H -0.839 1.734 1.932; H 0.625 2.199 2.807; H -0.042 3.267 1.560; C 0.009 -2.162 -1.890; N 0.861 -1.113 -1.383; C 2.158 -1.109 -2.001; H -0.975 -2.135 -1.401; H -0.167 -2.067 -2.972; H 0.429 -3.163 -1.713; H 2.095 -0.963 -3.090; H 2.779 -0.305 -1.598; H 2.695 -2.055 -1.836"}}, {"species": "MeN=CH2", "name": "N-methylmethanimine", "formula": "C2H5N", "smiles": "C=NC", "spin": "singlet"}], "run_times": ["search over shapes, conformers and spins, with the learned potential OrbMol-v2, 3 runs (8 to 28 atoms): 23 to 328 s each on 4 vCPUs (AMD EPYC).", "PBE0-D3(BJ) relaxations and vibrations, in the DFT code (28 atoms): 243 s on 16 vCPUs (AMD EPYC).", "single points in four functionals, with PBE0's charges and bond orders, in the DFT code, 2 runs (28 atoms): 144 to 154 s each on 16 vCPUs (AMD EPYC).", "PBE0-D3(BJ) relaxations and vibrations, in the DFT code (20 atoms): 170 s on 8 vCPUs (AMD EPYC).", "single points in four functionals, with PBE0's charges and bond orders, in the DFT code (20 atoms): 170 s on 8 vCPUs (AMD EPYC).", "PBE0-D3(BJ) relaxations and vibrations, in the DFT code (8 atoms): 34 s on 4 vCPUs (AMD EPYC).", "single points in four functionals, with PBE0's charges and bond orders, in the DFT code (8 atoms): 23 s on 4 vCPUs (AMD EPYC).", "CCSD(T) in a triple-zeta basis, and MP2 in a quadruple-zeta one, in the DFT code, 2 runs (28 atoms): 35 to 45 s each on one H200.", "CCSD(T) in a triple-zeta basis, and MP2 in a quadruple-zeta one, in the DFT code (20 atoms): 433 s on 16 vCPUs (AMD EPYC).", "CCSD(T) in a triple-zeta basis, and MP2 in a quadruple-zeta one, in the DFT code (8 atoms): 6 s on 8 vCPUs (AMD EPYC).", "search for the saddle point, with the learned potential OrbMol-v2 (28 atoms): 890 s on 4 vCPUs (AMD EPYC).", "PBE0-D3(BJ) saddle search and vibrations, in the DFT code (28 atoms): 553 s on 16 vCPUs (AMD EPYC)."]}